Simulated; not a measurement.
{"material": "amorphous Ti₉₂Nb₈ oxide", "family": "optical oxide films and glasses", "design": {"base": "Ti", "second": "Nb", "second_percent": 8, "third": null, "third_percent": 0, "fourth": null, "fourth_percent": 0}, "nominal_atomic_percent": {"Nb": 2.63, "O": 67.11, "Ti": 30.26}, "method": "One cell of this glass, which learned potentials quenched from the melt and DFT then relaxed. One cell's values scatter about the glass's. Springs kept the hot anions from pairing. So fast a quench leaves more disorder than a real glass has, and the composition may really crystallise or unmix. VASP then calculated the cells in r²SCAN+rVV10 at one k-point, without spin. A cell counts as relaxed if no force is over 0.15 eV/Å. A learned potential proposes how the ions follow a strain or a field, and directions in which it slides are pinned. That can leave one cell's modulus a fifth too high. The moduli are Voigt's averages, an upper bound. Neighbours are counted within 1.32 times the cation's usual distance to its three nearest anions, and their means are over the cations. The mean bond length averages each kind of bond's median. The formation energy is from the elements' crystals and molecules, whose runs had their own cutoff and k-meshes, with no correction. The electrons' responses are plain r²SCAN's. The spectrum is of independent electrons on a finer mesh, with the empty bands raised by HSE06's shift. Tauc's line is fitted where α is 30,000 to 200,000 per cm, and no gap is given where it ends well below the cells' lowest transitions. The index is at 633 nm, from ε∞ in a finite field, with that spectrum's dispersion.", "check_against_measurements": {"summary": "Against measurements on dense films and bulk glasses of oxides and oxynitrides, this method's mean error, and its root-mean-square error in a change, were: density 1% low and 5% (45 cases); Young's modulus 18% low and 21% (29 cases); index 1% high and 3% (34 cases); dielectric constant κ 3% low and 37% (76 cases); Tauc gap 13% low and 23% (31 cases, and 1 with no value). Over amorphous materials of all sorts, they were 1% high and 2% for 50 bond lengths, and 1% high and 13% for 53 coordination numbers. No formation energy or thermal conductivity was compared.", "properties": {"density": {"bar": "met", "least_change_taken_as_resolved": "12%"}, "Young's modulus": {"bar": "missed, with an error in a change of 21% (23% among films), against a bar of 11% and 64% for predicting no change", "least_change_taken_as_resolved": "26%"}, "refractive index": {"bar": "missed, with an error in a change of 4.1% among films, against a bar of 3.5% and 19% for predicting no change", "least_change_taken_as_resolved": "7%"}, "dielectric constant κ": {"bar": "missed, with an error in a change of 37% (45% among films), against a bar of 15% and 90% for predicting no change", "least_change_taken_as_resolved": "57%"}, "Tauc gap": {"bar": "missed, with an error in a change of 23%, against a bar of 9% and 39% for predicting no change", "least_change_taken_as_resolved": "26%"}, "mean bond length": {"bar": "missed, with an error in a change of 2.7% among films, against a bar of 2% and 22% for predicting no change", "least_change_taken_as_resolved": "4%"}, "mean coordination number": {"bar": "missed, with an error in a change of 13% (15% among films), against a bar of 10% and 69% for predicting no change", "least_change_taken_as_resolved": "17%"}}}, "atoms_in_the_cell": {"Nb": 4, "O": 68, "Ti": 29}, "density_g_per_cm3": 3.961, "youngs_modulus_gpa": 104.801, "mean_coordination": 5.455, "mean_bond_length_angstrom": 1.927, "formation_energy_ev_per_atom": -3.23, "bulk_modulus_gpa": 81.855, "shear_modulus_gpa": 40.728, "failures": [], "structure_from_the_learned_potential": {"cubic_cell_side_angstrom": 10.601, "positions_angstrom": {"Nb": [[8.963, 4.607, 7.12], [2.975, 0.898, 3.122], [4.273, 4.701, 3.384], [7.152, 3.578, 1.269]], "O": [[2.535, 5.407, 3.978], [9.975, 6.149, 7.03], [1.177, 0.593, 4.223], [3.15, 4.334, 10.399], [7.949, 4.064, 5.677], [6.752, 1.58, 5.191], [0.397, 0.677, 9.149], [6.524, 10.379, 7.32], [4.772, 8.344, 8.047], [2.561, 10.149, 8.403], [5.44, 8.549, 1.854], [6.838, 2.461, 8.106], [7.712, 4.337, 3.156], [4.934, 5.579, 8.004], [10.361, 9.082, 3.25], [6.562, 7.284, 6.354], [2.772, 1.708, 10.363], [7.292, 1.983, 0.1], [2.024, 2.5, 7.855], [1.147, 4.86, 1.315], [2.882, 9.607, 3.366], [6.279, 4.276, 10.283], [9.55, 0.857, 1.079], [4.299, 0.594, 1.768], [5.48, 6.3, 3.465], [7.75, 10.126, 2.945], [4.167, 1.3, 6.864], [1.704, 7.324, 1.957], [1.105, 7.641, 10.157], [1.169, 5.284, 9.11], [8.769, 9.589, 5.762], [10.382, 3.316, 6.594], [2.704, 4.832, 6.708], [4.615, 3.904, 5.03], [3.882, 6.074, 1.544], [7.867, 7.431, 4.03], [1.494, 1.698, 1.928], [9.475, 6.219, 9.788], [0.606, 2.872, 10.32], [1.955, 7.314, 7.526], [7.467, 6.345, 1.452], [6.117, 7.118, 10.187], [7.259, 2.031, 2.522], [3.373, 6.585, 9.556], [1.577, 9.477, 6.041], [8.981, 4.143, 0.948], [3.651, 8.969, 10.533], [10.066, 5.247, 4.017], [1.139, 9.872, 0.946], [5.516, 4.066, 2.064], [1.143, 7.303, 4.655], [7.394, 5.291, 8.047], [9.104, 8.597, 0.501], [10.244, 8.743, 8.022], [4.239, 3.301, 8.301], [4.101, 1.318, 4.476], [9.958, 6.737, 2.106], [9.48, 2.17, 4.228], [3.968, 7.258, 5.469], [3.242, 3.253, 2.52], [6.808, 10.164, 0.22], [8.506, 0.203, 8.709], [7.741, 8.022, 8.606], [4.996, 0.59, 9.489], [1.983, 2.841, 5.12], [5.622, 9.456, 4.852], [9.467, 3.655, 8.814], [0.067, 0.93, 6.77]], "Ti": [[7.811, 2.777, 4.291], [8.104, 7.308, 10.409], [3.156, 4.927, 8.579], [2.287, 3.186, 0.923], [6.075, 7.057, 8.135], [5.534, 0.449, 5.791], [2.357, 6.209, 0.499], [3.229, 8.372, 8.891], [4.972, 9.952, 0.655], [0.347, 6.931, 8.476], [8.693, 9.11, 4.028], [2.446, 6.491, 5.781], [3.452, 1.297, 8.76], [5.585, 6.862, 1.41], [6.035, 4.045, 8.56], [1.358, 9.261, 4.281], [0.361, 1.963, 5.235], [8.202, 9.493, 7.535], [8.578, 5.99, 3.086], [6.854, 0.94, 9.091], [3.394, 2.966, 6.186], [0.609, 0.908, 0.438], [0.854, 6.021, 3.2], [7.838, 0.563, 1.425], [10.269, 4.505, 10.379], [0.278, 2.344, 8.265], [0.84, 10.043, 7.603], [0.271, 8.324, 1.153], [5.713, 7.654, 4.846]]}}, "structure_relaxed_by_dft": {"cubic_cell_side_angstrom": 10.608, "positions_angstrom": {"Nb": [[8.955, 4.602, 7.133], [2.966, 0.9, 3.121], [4.293, 4.715, 3.386], [7.157, 3.563, 1.263]], "O": [[2.524, 5.391, 4.002], [9.996, 6.137, 7.042], [1.176, 0.583, 4.223], [3.137, 4.339, 10.402], [7.956, 4.071, 5.675], [6.764, 1.577, 5.18], [0.393, 0.668, 9.156], [6.498, 10.398, 7.326], [4.779, 8.344, 8.043], [2.57, 10.16, 8.399], [5.438, 8.556, 1.855], [6.837, 2.495, 8.119], [7.747, 4.336, 3.136], [4.932, 5.593, 8.035], [10.376, 9.069, 3.245], [6.591, 7.328, 6.353], [2.751, 1.709, 10.366], [7.291, 1.985, 0.089], [2.004, 2.494, 7.855], [1.144, 4.86, 1.32], [2.881, 9.607, 3.37], [6.234, 4.298, 10.33], [9.57, 0.843, 1.053], [4.276, 0.583, 1.755], [5.493, 6.292, 3.463], [7.757, 10.117, 2.927], [4.176, 1.341, 6.87], [1.716, 7.32, 1.973], [1.094, 7.619, 10.193], [1.177, 5.297, 9.146], [8.788, 9.597, 5.758], [10.365, 3.299, 6.602], [2.694, 4.841, 6.732], [4.611, 3.915, 5.052], [3.903, 6.039, 1.552], [7.867, 7.447, 4.01], [1.494, 1.703, 1.929], [9.473, 6.227, 9.781], [0.592, 2.878, 10.332], [1.979, 7.303, 7.552], [7.466, 6.376, 1.441], [6.114, 7.13, 10.176], [7.313, 2.014, 2.511], [3.377, 6.606, 9.596], [1.579, 9.461, 6.06], [8.969, 4.163, 0.924], [3.659, 8.984, 10.521], [10.058, 5.279, 4.05], [1.16, 9.874, 0.95], [5.53, 3.966, 2.15], [1.163, 7.304, 4.664], [7.388, 5.295, 8.069], [9.12, 8.597, 0.509], [10.279, 8.726, 8.053], [4.218, 3.321, 8.301], [4.139, 1.281, 4.456], [9.979, 6.714, 2.095], [9.498, 2.175, 4.229], [3.995, 7.251, 5.46], [3.22, 3.263, 2.526], [6.813, 10.166, 0.195], [8.503, 0.208, 8.682], [7.74, 8.048, 8.61], [4.991, 0.612, 9.495], [2.005, 2.807, 5.127], [5.635, 9.463, 4.864], [9.481, 3.663, 8.819], [0.06, 0.918, 6.768]], "Ti": [[7.83, 2.783, 4.281], [8.112, 7.319, 10.409], [3.134, 4.961, 8.611], [2.276, 3.2, 0.946], [6.095, 7.06, 8.127], [5.506, 0.479, 5.754], [2.352, 6.216, 0.511], [3.237, 8.381, 8.873], [4.977, 9.953, 0.652], [0.328, 6.957, 8.465], [8.705, 9.115, 4.02], [2.464, 6.502, 5.784], [3.447, 1.3, 8.769], [5.584, 6.874, 1.378], [6.012, 4.057, 8.595], [1.361, 9.277, 4.289], [0.37, 1.967, 5.251], [8.146, 9.516, 7.505], [8.589, 5.995, 3.078], [6.85, 0.945, 9.076], [3.404, 3.013, 6.221], [0.632, 0.895, 0.426], [0.861, 6.024, 3.226], [7.859, 0.545, 1.409], [10.289, 4.52, 10.389], [0.266, 2.343, 8.276], [0.841, 10.053, 7.611], [0.28, 8.326, 1.167], [5.744, 7.667, 4.83]]}}, "run_times": ["melt and quench on the learned potential PET-MAD-S 1.6, 6 runs (100 to 101 atoms): 7,692 to 8,752 s each on 4 vCPUs (AMD EPYC).", "r²SCAN+rVV10 relaxation in VASP, 6 runs (100 to 101 atoms): 389 to 8,780 s each on 16 vCPUs (AMD EPYC, Intel Xeon).", "r²SCAN response to a field in VASP, 4 runs (100 to 101 atoms): 1,109 to 1,832 s each on 16 vCPUs (AMD EPYC, Intel Xeon).", "r²SCAN+rVV10 force constants in VASP, 4 runs (100 to 101 atoms): 768 to 2,057 s each on 16 vCPUs (AMD EPYC, Intel Xeon).", "r²SCAN+rVV10 elastic constants in VASP, 6 runs (100 to 101 atoms): 2,105 to 4,364 s each on 16 vCPUs (AMD EPYC, Intel Xeon).", "HSE06 levels in VASP, 4 runs (100 to 101 atoms): 173 to 356 s each on 16 vCPUs (AMD EPYC, Intel Xeon).", "r²SCAN optical spectrum in VASP, 4 runs (100 to 101 atoms): 622 to 1,093 s each on 16 vCPUs (AMD EPYC, Intel Xeon)."]}